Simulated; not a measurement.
{"formula": "La2Rh2CuGe3", "space_group": "Amm2", "property": "electric field gradients and quadrupole couplings", "method": {"name": "r²SCAN", "program": "dft", "known_error": "In our tests on 74 crystals, 83 quadrupole couplings of various elements lay typically 10% from the measured ones, and within 25% four times in five, though small ones can be far off."}, "notes": ["The gradients are for atoms at rest. Vzz is the tensor's principal value of largest size. A coupling is the size of eQVzz/h, for the isotope's tabulated quadrupole moment Q (Stone, IAEA, INDC(NDS)-0833, 2021). A site's number counts its element's sites in the structure's order."], "caution": "Some of these results are doubtful; see the notes after them.", "values": {"sites": {"La1": {"Vzz_1e21_V_per_m2": 1.04, "asymmetry": 0.98, "isotope": "139La", "quadrupole_coupling_size_MHz": 5.18, "highest_NQR_line_MHz": 0.995}, "La2": {"Vzz_1e21_V_per_m2": 8.88, "asymmetry": 0.58, "isotope": "139La", "quadrupole_coupling_size_MHz": 44.2, "highest_NQR_line_MHz": 9.15}, "Rh1": {"Vzz_1e21_V_per_m2": -3.29, "asymmetry": 0.01}, "Rh2": {"Vzz_1e21_V_per_m2": -4.17, "asymmetry": 0.15}, "Cu": {"Vzz_1e21_V_per_m2": 7.64, "asymmetry": 0.25, "Vzz_axis": "along b", "isotope": "63Cu", "quadrupole_coupling_size_MHz": 40.6, "highest_NQR_line_MHz": 20.5}, "Ge1": {"Vzz_1e21_V_per_m2": -1.66, "asymmetry": 0.31, "isotope": "73Ge", "quadrupole_coupling_size_MHz": 7.87, "highest_NQR_line_MHz": 1.3}, "Ge2": {"Vzz_1e21_V_per_m2": 5.25, "asymmetry": 0.16, "isotope": "73Ge", "quadrupole_coupling_size_MHz": 24.9, "highest_NQR_line_MHz": 4.14}, "Ge3": {"Vzz_1e21_V_per_m2": 9.66, "asymmetry": 0.1, "isotope": "73Ge", "quadrupole_coupling_size_MHz": 45.8, "highest_NQR_line_MHz": 7.62}}}, "structure": {"cell": {"a": 4.208, "b": 4.226, "c": 17.781}, "sites": [["La", "2a", 0, 0, 0], ["La", "2b", 0.5, 0, 0.2108], ["Rh", "2a", 0, 0, 0.3539], ["Rh", "2b", 0.5, 0, 0.8543], ["Cu", "2a", 0, 0, 0.639], ["Ge", "2a", 0, 0, 0.779], ["Ge", "2b", 0.5, 0, 0.4273], ["Ge", "2b", 0.5, 0, 0.5744]], "relaxed_in": "r²SCAN", "starting_structure": "a calculated one, made by putting other elements into a structure from the Materials Project or the Crystallography Open Database and relaxing it with the learned potential PET-OMat"}, "ground_state": {"method": "r²SCAN", "program": "dft", "energy_above_hull_meV_per_atom": 0, "magnetic_order": "none"}, "notes_on_the_results": {"notes": ["By Löwdin's projections, Cu's d orbitals hold 9.69 electrons, and dxy + dx²−y² − (dxz + dyz)/2 − dz² is −0.04, with z along the axis of Vzz. These counts move charge from anions to cations, so they compare only between sites with like neighbours, and to about 0.03 electron. A positive imbalance makes Vzz more positive, but uneven p orbitals, which aren't counted, often outweigh it.", "At La1, La2, Rh1, Rh2, Ge1, Ge2 and Ge3, a coarser mesh of k-points may change the gradient by up to a quarter, or by 0.04 × 10²¹ V/m² where it is small.", "Where the asymmetry is near 1, Vzz's sign and axis say little."]}, "run_times": {"this_property": ["r²SCAN single point with electric field gradients, 2 runs (8 atoms): 32 s (1,200 k-points) and 70 s (2,500 k-points) on 16 vCPUs (AMD EPYC).", "r²SCAN single point (8 atoms, 540 k-points, spin-polarised): 70 s on 16 vCPUs (AMD EPYC).", "Together these used 46 vCPU-minutes."]}}